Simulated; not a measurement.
{"formula": "La3CuGeSe7", "space_group": "P6_3", "property": "an insulator's quasiparticle gap, with spin–orbit coupling", "method": {"name": "G₀W₀ with spin–orbit coupling, starting from the crystal as relaxed in r²SCAN+rVV10", "program": "dft", "run_in": "G₀W₀ with spin–orbit coupling", "as_run": ["G₀W₀ from r²SCAN, by the DFT code, on the structure that r²SCAN+rVV10 relaxed in the DFT code, with the screening's full dependence on frequency and without phonons. Each band edge is then moved as spin–orbit coupling moves it in r²SCAN. G₀W₀'s gap includes the effect of the self-energy's off-diagonal terms."], "by_quantity": ["band gap, least direct gap: G₀W₀ from r²SCAN, plus r²SCAN's shift by spin–orbit coupling"], "in_general": "One step of many-body perturbation theory corrects the band edges, usually r²SCAN's. With elements beyond Ni, each then moves as spin–orbit coupling moves it in r²SCAN. Excitons and phonons are left out. On 23 heavy-atom crystals it missed measured gaps by 0.2 eV on average and 0.9 at worst, mostly too wide. Beyond those, CsF's was 0.8 too narrow. Those tests extrapolated the basis, where this calculation takes the DFT code's correction for it, and their errors needn't hold where compact d or f levels form a band edge. None of these tests had the self-energy's off-diagonal terms. The DFT code calculates the quasiparticle levels, and r²SCAN's with and without the coupling. Our own scripts extrapolate the first in k-points, apply the DFT code's correction for the incomplete basis and the effect of its off-diagonal terms, interpolate them onto the crystal's denser bands, and add the coupling's effect.", "caveats": ["No parameter was fitted to measurement, but r²SCAN is G₀W₀'s usual start here because it came nearest to measured gaps in tests, which may have included this crystal."]}, "caution": "Some of these results are doubtful; see the notes after them.", "values": {"band_gap_by_G₀W₀_plus_r²SCAN's_shift_by_spin–orbit_coupling_in_eV": 2.3, "least_direct_gap_by_G₀W₀_plus_r²SCAN's_shift_by_spin–orbit_coupling_in_eV": 2.36, "excess_of_the_least_direct_gap_over_the_band_gap_by_G₀W₀_plus_r²SCAN's_shift_by_spin–orbit_coupling_in_eV": 0.06}, "structure": {"cell": {"a": 10.718, "c": 6.154}, "sites": [["La", "6c", 0.1306, 0.3562, 0], ["Cu", "2a", 0, 0, 0.0274], ["Ge", "2b", "1/3", "2/3", 0.4147], ["Se", "2b", "1/3", "2/3", 0.7924], ["Se", "6c", 0.0926, 0.2524, 0.5165], ["Se", "6c", 0.1006, 0.5797, 0.2644]], "relaxed_in": "r²SCAN+rVV10", "starting_structure": "a measured one from the Crystallography Open Database"}, "notes_on_the_results": {"notes": ["G₀W₀ from r²SCAN, by the DFT code, on the structure that r²SCAN+rVV10 relaxed in the DFT code, with the screening's full dependence on frequency and without phonons. Each band edge is then moved as spin–orbit coupling moves it in r²SCAN. G₀W₀'s gap includes the effect of the self-energy's off-diagonal terms.", "Band gap in G₀W₀, with spin–orbit coupling: 2.30 eV, indirect, from a point near k = (0, 0, 0.12) to a point near k = (0, 0, 0.33). At their nearest, the two edges' k-points lie 0.21 Å⁻¹ apart. The least direct gap is 2.36 eV, at a point near k = (0, 0, 0.32). Here k is in the reciprocal axes of the conventional cell. Without the coupling the band gap is 2.38 eV. The steps and the error that follow are of that gap.", "In r²SCAN without rVV10, G₀W₀'s two edge states lie 1.54 eV apart. With bare exact exchange in place of r²SCAN's exchange and correlation they would lie 9.0 eV apart, so screening and the bands' mixing together take back 6.6 eV. The quasiparticles' weights Z are 0.75 at the top and 0.78 at the bottom.", "Convergence: 12 k-points, with the screening and the empty bands cut off at 100 eV, give an unconverged 2.33 eV between the two states that form the edges once the basis is corrected, but before the bands mix. Extrapolating the mesh, from 2 and 12 points, changes that by +0.01 eV. The DFT code's own correction for the incomplete basis, taken from two further runs on that finer mesh, one without it and one with it and with the program's own choice of bands and screening cutoff, changes it by +0.13 eV. The self-energy's off-diagonal terms, which let the bands mix, are from one more run on that mesh, with more bands, and change the gap by −0.09 eV. An edge lies between the mesh's points, where the correction is interpolated. The numerical error is about ±0.25 eV, mostly from the basis. That error's share from the basis isn't measured for this crystal, but is taken as 40% of the correction, and at least 0.25 eV. That of the mixing is taken as 1% of the gap.", "r²SCAN can mix the empty f levels of La with the d levels, which the off-diagonal terms can undo. The weights Z, the gaps between the same states and any remark on the bands' order are for the states before they mix. The compact d and f levels of Cu and La converge very slowly with the basis in GW, so where they form a band edge, the gap rests on the DFT code's correction for that basis, and may be off by a few tenths of an eV.", "The self-energy's off-diagonal terms, which G₀W₀ usually leaves out, are included here. They change its band gap by −0.09 eV, and that figure may be off by an amount that isn't measured for this crystal."], "on_the_method": {"caveats": ["r²SCAN can mix the empty f levels of La with the d levels, which the off-diagonal terms can undo. The weights Z, the gaps between the same states and any remark on the bands' order are for the states before they mix. The compact d and f levels of Cu and La converge very slowly with the basis in GW, so where they form a band edge, the gap rests on the DFT code's correction for that basis, and may be off by a few tenths of an eV.", "The self-energy's off-diagonal terms, which G₀W₀ usually leaves out, are included here. They change its band gap by −0.09 eV, and that figure may be off by an amount that isn't measured for this crystal.", "An edge lies between the mesh's points, where the correction is interpolated. The numerical error is about ±0.25 eV, mostly from the basis. That error's share from the basis isn't measured for this crystal, but is taken as 40% of the correction, and at least 0.25 eV. That of the mixing is taken as 1% of the gap."], "uncertainty_of_the_calculation": {"band gap": "0.25 eV"}}}, "run_times": {"this_calculation": ["G₀W₀@r²SCAN quasiparticle energies with their ground state (24 atoms, 2 k-points, 1,568 bands, 100 eV screening cutoff): 1.7 min on 4 vCPUs (Intel Xeon).", "G₀W₀@r²SCAN quasiparticle energies with their ground state (24 atoms, 12 k-points, 1,568 bands, 100 eV screening cutoff): 3.6 min on 16 vCPUs (Intel Xeon).", "G₀W₀@r²SCAN quasiparticle energies without the basis correction, with their ground state (24 atoms, 12 k-points, 1,568 bands, 100 eV screening cutoff): 2.5 min on 16 vCPUs (Intel Xeon).", "G₀W₀@r²SCAN quasiparticle energies with the basis correction, with their ground state (24 atoms, 12 k-points, 1,031 bands, 100 eV screening cutoff): 3.3 min on 16 vCPUs (Intel Xeon).", "G₀W₀@r²SCAN quasiparticle energies with the basis correction and off-diagonal terms, with their ground state (24 atoms, 12 k-points, 1,211 bands, 100 eV screening cutoff): 27 min on 16 vCPUs (Intel Xeon).", "r²SCAN+rVV10 single point with band energies (24 atoms, 36 k-points, bands at 1 k-point): 56 s on 4 vCPUs (Intel Xeon).", "r²SCAN+rVV10 single point with band energies (24 atoms, 36 k-points, bands at 6 k-points): 20 s on 16 vCPUs (AMD EPYC).", "r²SCAN single point (24 atoms, 36 k-points): 44 s on 4 vCPUs (AMD EPYC).", "r²SCAN single point (24 atoms, 96 k-points): 24 s on 16 vCPUs (AMD EPYC).", "r²SCAN single point with band energies, 2 runs (24 atoms, 36 k-points): 26 s (bands at 18 k-points) and 40 s (bands at 38 k-points) on 16 vCPUs (AMD EPYC).", "r²SCAN single point with band energies (24 atoms, 36 k-points, bands at 6 k-points): 83 s on 4 vCPUs (Intel Xeon).", "r²SCAN+SOC single point with band energies (24 atoms, 36 k-points, with a search for the band edges over many further k-points): 64 s on 16 vCPUs (AMD EPYC).", "Together these used 11 vCPU-hours."]}}